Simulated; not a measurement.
{"formula": "CdSiAs2", "space_group": "I-42d", "property": "permittivity and refractive index", "units": {}, "notes": ["The starting structure is a calculated one from the Materials Project, with 8 atoms in the primitive cell.", "A method without structure_from relaxed the crystal itself. Its time sums all of its runs on this crystal, with any search of magnetic orders. A method with structure_from starts from that ground state, whose runs its time leaves out, and so does one with relaxed_again_from, which then relaxes the crystal by its own method. Runs on elements and free atoms, which many crystals share, are mostly left out too. Machines differ, so like runs' times can differ severalfold. K-points are counted before symmetry."], "notes_on_several_methods": [{"methods": ["B3LYP", "HSE06 in our DFT code, on the structure from HSE06", "HSE06+D3", "HSEsol", "PBE0", "r²SCAN0", "r²SCANh"], "note": "The force constants come from a coarser k-mesh than usual, and are corrected by the change that r²SCAN shows between the two."}, {"methods": ["B3LYP", "PBE0", "r²SCANh", "r²SCAN with independent particles and G₀W₀'s gap"], "note": "Those differ slightly, which adds to the error of any difference between the runs, and can by itself fail a check."}], "caution": "Some of these results are doubtful; see the notes after them.", "calculated": {"the local density approximation": [{"method": "LDA", "program": "our DFT code", "structure_from": "LDA", "calculation": "the dielectric response", "qualified_as": {"refractive index": "of the electrons alone, at long wavelengths", "birefringence": "of the electrons alone, at long wavelengths; in size"}, "caution": "Some of these results are doubtful; see the notes after them.", "values": {"static permittivity": 15.8, "electronic permittivity": 13.7, "refractive index": 3.71, "birefringence": 0.0239}, "details": {"static permittivity": "a mean over directions, with 15.9 along a and 15.7 along c of the calculated I-42d cell", "electronic permittivity": "a mean over directions, with 13.7 along a and 13.9 along c of the calculated I-42d cell", "refractive index": "a mean over directions, with 3.7 along a and 3.72 along c of the calculated I-42d cell"}, "vCPU_hours": 0.87, "longest_run": "Our DFT code, LDA DFPT Γ-point phonons, permittivity and Born charges with their ground state (8 atoms, 200 k-points, further k-points of its own for the field's response): 3.2 min on 16 vCPUs (Intel Xeon)", "notes_on_the_results": {"notes": ["In LDA, whose gaps are usually too narrow, the least direct gap is only 0.65 eV, so the index and the figures that follow from it may be too large."]}}], "GGAs": [{"method": "PBE", "program": "our DFT code", "structure_from": "PBE", "calculation": "the dielectric response", "qualified_as": {"refractive index": "of the electrons alone, at long wavelengths", "birefringence": "of the electrons alone, at long wavelengths; in size"}, "caution": "Some of these results are doubtful; see the notes after them.", "values": {"static permittivity": 17.0, "electronic permittivity": 14.3, "refractive index": 3.78, "birefringence": 0.059}, "details": {"static permittivity": "a mean over directions, with 17.1 along a and 16.9 along c of the calculated I-42d cell", "electronic permittivity": "a mean over directions, with 14.1 along a and 14.6 along c of the calculated I-42d cell", "refractive index": "a mean over directions, with 3.76 along a and 3.82 along c of the calculated I-42d cell"}, "vCPU_hours": 32, "longest_run": "Our DFT code, PBE DFPT permittivity and Born charges with their ground state (8 atoms, 800 k-points, 9,984-point non-uniform k-mesh for the field's response in a reduced basis): 31 min on 32 vCPUs (AMD EPYC)", "notes_on_the_results": {"notes": ["In PBE, whose gaps are usually too narrow, the least direct gap is only 0.40 eV, so the index and the figures that follow from it may be too large."]}}, {"method": "PBEsol", "program": "our DFT code", "structure_from": "PBEsol", "calculation": "the dielectric response", "qualified_as": {"refractive index": "of the electrons alone, at long wavelengths", "birefringence": "of the electrons alone, at long wavelengths; in size"}, "caution": "Some of these results are doubtful; see the notes after them.", "values": {"static permittivity": 16.1, "electronic permittivity": 13.8, "refractive index": 3.72, "birefringence": 0.0272}, "details": {"static permittivity": "a mean over directions, with 16.2 along a and 15.9 along c of the calculated I-42d cell", "electronic permittivity": "a mean over directions, with 13.7 along a and 13.9 along c of the calculated I-42d cell", "refractive index": "a mean over directions, with 3.71 along a and 3.73 along c of the calculated I-42d cell"}, "vCPU_hours": 0.9, "longest_run": "Our DFT code, PBEsol DFPT Γ-point phonons, permittivity and Born charges with their ground state (8 atoms, 200 k-points, further k-points of its own for the field's response): 3.4 min on 16 vCPUs (Intel Xeon)", "notes_on_the_results": {"notes": ["In PBEsol, whose gaps are usually too narrow, the least direct gap is only 0.60 eV, so the index and the figures that follow from it may be too large."]}}, {"method": "PBEsol", "program": "our DFT code", "structure_from": "r²SCAN", "calculation": "the electrons' response", "qualified_as": {"electronic permittivity": "on the structure from r²SCAN", "refractive index": "on the structure from r²SCAN, of the electrons alone, at long wavelengths", "birefringence": "on the structure from r²SCAN, of the electrons alone, at long wavelengths; in size"}, "values": {"electronic permittivity": 14.0, "refractive index": 3.74, "birefringence": 0.0173}, "details": {"electronic permittivity": "a mean over directions, with 13.9 along a and 14 along c of the calculated I-42d cell", "refractive index": "a mean over directions, with 3.73 along a and 3.75 along c of the calculated I-42d cell"}, "vCPU_hours": 0.092, "longest_run": "Our DFT code, PBEsol DFPT permittivity and Born charges with their ground state (8 atoms, 147 k-points, further k-points of its own for the field's response): 74 s on 4 vCPUs (AMD EPYC)"}, {"method": "revPBE", "program": "our DFT code", "structure_from": "revPBE", "calculation": "the dielectric response", "qualified_as": {"refractive index": "of the electrons alone, at long wavelengths", "birefringence": "of the electrons alone, at long wavelengths; in size"}, "caution": "Some of these results are doubtful; see the notes after them.", "values": {"static permittivity": 17.3, "electronic permittivity": 14.3, "refractive index": 3.78, "birefringence": 0.0724}, "details": {"static permittivity": "a mean over directions, with 17.4 along a and 17.1 along c of the calculated I-42d cell", "electronic permittivity": "a mean over directions, with 14.1 along a and 14.6 along c of the calculated I-42d cell", "refractive index": "a mean over directions, with 3.75 along a and 3.83 along c of the calculated I-42d cell"}, "vCPU_hours": 0.17, "longest_run": "Our DFT code, revPBE DFPT Γ-point phonons, permittivity and Born charges with their ground state (8 atoms, 200 k-points, further k-points of its own for the field's response): 38 s on 16 vCPUs (AMD EPYC)", "notes_on_the_results": {"notes": ["In revPBE, whose gaps are usually too narrow, the least direct gap is only 0.34 eV, so the index and the figures that follow from it may be too large."]}}, {"method": "RPBE", "program": "our DFT code", "structure_from": "RPBE", "calculation": "the dielectric response", "qualified_as": {"refractive index": "of the electrons alone, at long wavelengths", "birefringence": "of the electrons alone, at long wavelengths; in size"}, "caution": "Some of these results are doubtful; see the notes after them.", "values": {"static permittivity": 17.5, "electronic permittivity": 14.3, "refractive index": 3.78, "birefringence": 0.0805}, "details": {"static permittivity": "a mean over directions, with 17.6 along a and 17.3 along c of the calculated I-42d cell", "electronic permittivity": "a mean over directions, with 14.1 along a and 14.7 along c of the calculated I-42d cell", "refractive index": "a mean over directions, with 3.76 along a and 3.84 along c of the calculated I-42d cell"}, "vCPU_hours": 0.24, "longest_run": "Our DFT code, RPBE DFPT Γ-point phonons, permittivity and Born charges with their ground state (8 atoms, 200 k-points, further k-points of its own for the field's response): 53 s on 16 vCPUs (AMD EPYC)", "notes_on_the_results": {"notes": ["In RPBE, whose gaps are usually too narrow, the least direct gap is only 0.32 eV, so the index and the figures that follow from it may be too large."]}}], "GGAs with dispersion forces": [{"method": "PBE+D3", "program": "our DFT code", "structure_from": "PBE+D3", "calculation": "the dielectric response", "qualified_as": {"refractive index": "of the electrons alone, at long wavelengths", "birefringence": "of the electrons alone, at long wavelengths; in size"}, "caution": "Some of these results are doubtful; see the notes after them.", "values": {"static permittivity": 15.8, "electronic permittivity": 13.4, "refractive index": 3.66, "birefringence": 0.00862}, "details": {"static permittivity": "a mean over directions, with 15.9 along a and 15.4 along c of the calculated I-42d cell", "electronic permittivity": "a mean over directions, with 13.4 along a and 13.5 along c of the calculated I-42d cell", "refractive index": "a mean over directions, with 3.66 along a and 3.67 along c of the calculated I-42d cell"}, "vCPU_hours": 5.4, "longest_run": "Our DFT code, PBE+D3 DFPT Γ-point phonons, permittivity and Born charges with their ground state (8 atoms, 200 k-points, 5,280-point non-uniform k-mesh for the field's response in a reduced basis): 10 min on 32 vCPUs (AMD EPYC)", "notes_on_the_results": {"notes": ["In PBE+D3, whose gaps are usually too narrow, the least direct gap is only 0.65 eV, so the index and the figures that follow from it may be too large."]}}, {"method": "revPBE+D3", "program": "our DFT code", "structure_from": "revPBE+D3", "calculation": "the dielectric response", "qualified_as": {"refractive index": "of the electrons alone, at long wavelengths", "birefringence": "of the electrons alone, at long wavelengths; in size"}, "caution": "Some of these results are doubtful; see the notes after them.", "values": {"static permittivity": 15.0, "electronic permittivity": 12.8, "refractive index": 3.57, "birefringence": 0.0216}, "details": {"static permittivity": "a mean over directions, with 15.3 along a and 14.5 along c of the calculated I-42d cell", "electronic permittivity": "a mean over directions, with 12.8 along a and 12.6 along c of the calculated I-42d cell", "refractive index": "a mean over directions, with 3.58 along a and 3.56 along c of the calculated I-42d cell"}, "vCPU_hours": 0.18, "longest_run": "Our DFT code, revPBE+D3 DFPT Γ-point phonons, permittivity and Born charges with their ground state (8 atoms, 147 k-points, further k-points of its own for the field's response): 41 s on 16 vCPUs (AMD EPYC)", "notes_on_the_results": {"notes": ["In revPBE+D3, whose gaps are usually too narrow, the least direct gap is only 0.85 eV, so the index and the figures that follow from it may be too large."]}}], "meta-GGAs": [{"method": "r²SCAN", "program": "our DFT code", "structure_from": "r²SCAN", "calculation": "the dielectric response", "qualified_as": {"refractive index": "of the electrons alone, at long wavelengths", "birefringence": "of the electrons alone, at long wavelengths; in size"}, "caution": "Some of these results are doubtful; see the notes after them.", "values": {"static permittivity": 13.9, "electronic permittivity": 11.4, "refractive index": 3.38, "birefringence": 0.0139}, "details": {"static permittivity": "a mean over directions, with 14.1 along a and 13.5 along c of the calculated I-42d cell", "electronic permittivity": "a mean over directions, with 11.5 along a and 11.4 along c of the calculated I-42d cell", "refractive index": "a mean over directions, with 3.39 along a and 3.37 along c of the calculated I-42d cell"}, "vCPU_hours": 7.5, "longest_run": "Our DFT code, r²SCAN DFPT permittivity and Born charges with their ground state (8 atoms, 432 k-points, 1,344-point non-uniform k-mesh for the field's response in a reduced basis): 22 min on 16 vCPUs (Intel Xeon)", "notes_on_the_results": {"notes": ["In r²SCAN, whose gaps are usually too narrow, the least direct gap is only 1.09 eV, so the index and the figures that follow from it may be too large."]}}, {"method": "r²SCAN", "program": "VASP 6.6.1", "structure_from": "r²SCAN", "calculation": "the dielectric response", "qualified_as": {"refractive index": "of the electrons alone, at long wavelengths", "birefringence": "of the electrons alone, at long wavelengths; in size"}, "notes": ["VASP calculated the response to a field from finite fields, and the vibrations at Γ from displacements in r²SCAN, for the crystal as our DFT code relaxed it."], "values": {"static permittivity": 13.8, "electronic permittivity": 11.3, "refractive index": 3.37, "birefringence": 0.00697}, "details": {"static permittivity": "a mean over directions, with 14 along a and 13.4 along c of the calculated I-42d cell", "electronic permittivity": "a mean over directions, with 11.4 along a and 11.3 along c of the calculated I-42d cell", "refractive index": "a mean over directions, with 3.37 along a and 3.36 along c of the calculated I-42d cell"}}, {"method": "r²SCAN", "program": "our DFT code", "structure_from": "r²SCAN+rVV10", "calculation": "the dielectric response", "qualified_as": {"refractive index": "of the electrons alone, at long wavelengths", "birefringence": "of the electrons alone, at long wavelengths; in size"}, "caution": "Some of these results are doubtful; see the notes after them.", "values": {"electronic permittivity": 11.3, "refractive index": 3.36, "birefringence": 0.0164}, "details": {"electronic permittivity": "a mean over directions, with 11.3 along a and 11.2 along c of the calculated I-42d cell", "refractive index": "a mean over directions, with 3.36 along a and 3.35 along c of the calculated I-42d cell"}, "vCPU_hours": 0.7, "longest_run": "Our DFT code, r²SCAN+rVV10 finite-difference Γ-point phonons with their ground state (8 atoms, 147 k-points): 2.1 min on 16 vCPUs (Intel Xeon)", "time_is_shared_with": ["r²SCAN+rVV10"], "notes_on_the_results": {"notes": ["In r²SCAN, whose gaps are usually too narrow, the least direct gap is only 1.15 eV, so the index and the figures that follow from it may be too large."]}}, {"method": "r²SCAN", "program": "our DFT code", "structure_from": "r²SCAN+D4", "calculation": "the dielectric response", "qualified_as": {"refractive index": "of the electrons alone, at long wavelengths", "birefringence": "of the electrons alone, at long wavelengths; in size"}, "caution": "Some of these results are doubtful; see the notes after them.", "values": {"electronic permittivity": 11.3, "refractive index": 3.36, "birefringence": 0.0161}, "details": {"electronic permittivity": "a mean over directions, with 11.3 along a and 11.2 along c of the calculated I-42d cell", "refractive index": "a mean over directions, with 3.36 along a and 3.35 along c of the calculated I-42d cell"}, "vCPU_hours": 0.52, "longest_run": "Our DFT code, r²SCAN+D4 finite-difference Γ-point phonons with their ground state (8 atoms, 147 k-points): 83 s on 16 vCPUs (Intel Xeon)", "time_is_shared_with": ["r²SCAN+D4"], "notes_on_the_results": {"notes": ["In r²SCAN, whose gaps are usually too narrow, the least direct gap is only 1.17 eV, so the index and the figures that follow from it may be too large."]}}, {"method": "r²SCAN", "program": "our DFT code", "structure_from": "r²SCAN", "calculation": "the electrons' response", "qualified_as": {"electronic permittivity": "on the structure from r²SCAN", "refractive index": "on the structure from r²SCAN, of the electrons alone, at long wavelengths", "birefringence": "on the structure from r²SCAN, of the electrons alone, at long wavelengths; in size"}, "values": {"electronic permittivity": 11.4, "refractive index": 3.38, "birefringence": 0.0108}, "details": {"electronic permittivity": "a mean over directions, with 11.4 along a and 11.3 along c of the calculated I-42d cell", "refractive index": "a mean over directions, with 3.38 along a and 3.37 along c of the calculated I-42d cell"}, "vCPU_hours": 0.11, "longest_run": "Our DFT code, r²SCAN DFPT permittivity and Born charges with their ground state (8 atoms, 147 k-points, further k-points of its own for the field's response): 89 s on 4 vCPUs (Intel Xeon 6975P-C)"}, {"method": "r²SCAN with independent particles and r²SCAN's gap", "program": "our DFT code", "structure_from": "r²SCAN", "calculation": "an absorption spectrum", "qualified_as": {"electronic permittivity": "a mean over directions", "refractive index": "at long wavelengths; a mean over directions", "birefringence": "at long wavelengths; in size"}, "values": {"electronic permittivity": 11.6, "refractive index": 3.4, "birefringence": 0.0157}, "vCPU_hours": 0.12, "longest_run": "Our DFT code, r²SCAN single point with independent-particle optics (8 atoms, 5×5×5 k-mesh, 36 empty bands): 93 s on 4 vCPUs (AMD EPYC)"}, {"method": "r²SCAN with spin–orbit coupling", "program": "our DFT code", "structure_from": "r²SCAN", "calculation": "an absorption spectrum with spin–orbit coupling", "qualified_as": {"electronic permittivity": "by independent particles and with the shift to HSE06's gap; a mean over directions", "refractive index": "by independent particles and with the shift to HSE06's gap, at long wavelengths; a mean over directions", "birefringence": "by independent particles and with the shift to HSE06's gap, at long wavelengths; in size"}, "values": {"electronic permittivity": 10.7, "refractive index": 3.27, "birefringence": 0.0207}, "vCPU_hours": 9.3, "H100_GPU_hours": 0.00096, "longest_run": "Our DFT code, r²SCAN+SOC single point with independent-particle optics (8 atoms, 75 k-points, 9,375-point k-mesh for the optics, 72 empty bands): 16 min on 32 vCPUs (AMD EPYC)"}, {"method": "r²SCAN+D3", "program": "our DFT code", "structure_from": "r²SCAN+D3", "calculation": "the dielectric response", "qualified_as": {"refractive index": "of the electrons alone, at long wavelengths", "birefringence": "of the electrons alone, at long wavelengths; in size"}, "caution": "Some of these results are doubtful; see the notes after them.", "values": {"static permittivity": 13.6, "electronic permittivity": 11.2, "refractive index": 3.35, "birefringence": 0.0182}, "details": {"static permittivity": "a mean over directions, with 13.8 along a and 13.2 along c of the calculated I-42d cell", "electronic permittivity": "a mean over directions, with 11.3 along a and 11.2 along c of the calculated I-42d cell", "refractive index": "a mean over directions, with 3.36 along a and 3.34 along c of the calculated I-42d cell"}, "vCPU_hours": 0.16, "longest_run": "Our DFT code, r²SCAN+D3 DFPT Γ-point phonons, permittivity and Born charges with their ground state (8 atoms, 147 k-points, further k-points of its own for the field's response): 37 s on 16 vCPUs (AMD EPYC)", "notes_on_the_results": {"notes": ["In r²SCAN+D3, whose gaps are usually too narrow, the least direct gap is only 1.20 eV, so the index and the figures that follow from it may be too large."]}}, {"method": "r²SCAN+D4", "program": "our DFT code", "structure_from": "r²SCAN+D4", "calculation": "the dielectric response", "caution": "Some of these results are doubtful; see the notes after them.", "values": {"static permittivity": 13.7}, "details": {"static permittivity": "a mean over directions, with 13.9 along a and 13.2 along c of the calculated I-42d cell"}, "vCPU_hours": 0.52, "longest_run": "Our DFT code, r²SCAN+D4 finite-difference Γ-point phonons with their ground state (8 atoms, 147 k-points): 83 s on 16 vCPUs (Intel Xeon)", "time_is_shared_with": ["r²SCAN"], "notes_on_the_results": {"notes": ["In r²SCAN, whose gaps are usually too narrow, the least direct gap is only 1.17 eV, so the index and the figures that follow from it may be too large."]}}, {"method": "r²SCAN+rVV10", "program": "our DFT code", "structure_from": "r²SCAN+rVV10", "calculation": "the dielectric response", "caution": "Some of these results are doubtful; see the notes after them.", "values": {"static permittivity": 13.6}, "details": {"static permittivity": "a mean over directions, with 13.8 along a and 13.2 along c of the calculated I-42d cell"}, "vCPU_hours": 0.7, "longest_run": "Our DFT code, r²SCAN+rVV10 finite-difference Γ-point phonons with their ground state (8 atoms, 147 k-points): 2.1 min on 16 vCPUs (Intel Xeon)", "time_is_shared_with": ["r²SCAN"], "notes_on_the_results": {"notes": ["In r²SCAN, whose gaps are usually too narrow, the least direct gap is only 1.15 eV, so the index and the figures that follow from it may be too large."]}}], "hybrid functionals": [{"method": "B3LYP", "program": "our DFT code", "structure_from": "B3LYP", "calculation": "the dielectric response", "qualified_as": {"refractive index": "of the electrons alone, at long wavelengths", "birefringence": "of the electrons alone, at long wavelengths; in size"}, "caution": "Some of these results are doubtful; see the notes after them.", "values": {"static permittivity": 13.8, "electronic permittivity": 11.1, "refractive index": 3.34, "birefringence": 0.00381}, "details": {"static permittivity": "a mean over directions, with 14 along a and 13.4 along c of the calculated I-42d cell", "electronic permittivity": "a mean over directions, with 11.1 along a and 11.2 along c of the calculated I-42d cell"}, "vCPU_hours": 20, "longest_run": "Our DFT code, B3LYP DFPT permittivity and Born charges with their ground state (8 atoms, 6×6×6 k-mesh): 27 min on 32 vCPUs (Intel Xeon)"}, {"method": "HSE06", "program": "our DFT code", "structure_from": "HSE06", "calculation": "the dielectric response", "qualified_as": {"refractive index": "of the electrons alone, at long wavelengths", "birefringence": "of the electrons alone, at long wavelengths; in size"}, "values": {"static permittivity": 12.9, "electronic permittivity": 10.6, "refractive index": 3.26, "birefringence": 0.0171}, "details": {"static permittivity": "a mean over directions, with 13.2 along a and 12.5 along c of the calculated I-42d cell", "electronic permittivity": "a mean over directions, with 10.7 along a and 10.6 along c of the calculated I-42d cell", "refractive index": "a mean over directions, with 3.27 along a and 3.25 along c of the calculated I-42d cell"}, "vCPU_hours": 13, "longest_run": "Our DFT code, HSE06 DFPT permittivity and Born charges with their ground state (8 atoms, 75 k-points, 1,600-point non-uniform k-mesh for the field's response in a reduced basis, 2×2×2 k-mesh for the exact exchange in that response): 22 min on 32 vCPUs (AMD EPYC)"}, {"method": "HSE06", "program": "our DFT code", "structure_from": "r²SCAN", "calculation": "the electrons' response", "qualified_as": {"electronic permittivity": "on the structure from r²SCAN", "refractive index": "on the structure from r²SCAN, of the electrons alone, at long wavelengths", "birefringence": "on the structure from r²SCAN, of the electrons alone, at long wavelengths; in size"}, "values": {"electronic permittivity": 10.6, "refractive index": 3.26, "birefringence": 0.02}, "details": {"electronic permittivity": "a mean over directions, with 10.7 along a and 10.6 along c of the calculated I-42d cell", "refractive index": "a mean over directions, with 3.27 along a and 3.25 along c of the calculated I-42d cell"}, "vCPU_hours": 12, "longest_run": "Our DFT code, HSE06 DFPT permittivity and Born charges with their ground state (8 atoms, 75 k-points, 1,600-point non-uniform k-mesh for the field's response in a reduced basis, 2×2×2 k-mesh for the exact exchange in that response): 22 min on 32 vCPUs (AMD EPYC)"}, {"method": "HSE06+D3", "program": "our DFT code", "structure_from": "HSE06+D3", "calculation": "the dielectric response", "qualified_as": {"refractive index": "of the electrons alone, at long wavelengths", "birefringence": "of the electrons alone, at long wavelengths; in size"}, "values": {"static permittivity": 12.3, "electronic permittivity": 10.4, "refractive index": 3.22, "birefringence": 0.0298}, "details": {"static permittivity": "a mean over directions, with 12.5 along a and 11.9 along c of the calculated I-42d cell", "electronic permittivity": "a mean over directions, with 10.4 along a and 10.2 along c of the calculated I-42d cell", "refractive index": "a mean over directions, with 3.23 along a and 3.2 along c of the calculated I-42d cell"}, "vCPU_hours": 30, "longest_run": "Our DFT code, HSE06 DFPT permittivity and Born charges with their ground state (8 atoms, 75 k-points, 1,600-point non-uniform k-mesh for the field's response in a reduced basis, 2×2×2 k-mesh for the exact exchange in that response): 53 min on 32 vCPUs (AMD EPYC)"}, {"method": "HSEsol", "program": "our DFT code", "structure_from": "HSEsol", "calculation": "the dielectric response", "qualified_as": {"refractive index": "of the electrons alone, at long wavelengths", "birefringence": "of the electrons alone, at long wavelengths; in size"}, "values": {"static permittivity": 12.7, "electronic permittivity": 10.7, "refractive index": 3.27, "birefringence": 0.0168}, "details": {"static permittivity": "a mean over directions, with 12.9 along a and 12.4 along c of the calculated I-42d cell", "electronic permittivity": "a mean over directions, with 10.7 along a and 10.6 along c of the calculated I-42d cell", "refractive index": "a mean over directions, with 3.27 along a and 3.26 along c of the calculated I-42d cell"}, "vCPU_hours": 17, "longest_run": "Our DFT code, HSEsol DFPT permittivity and Born charges with their ground state (8 atoms, 75 k-points, 1,600-point non-uniform k-mesh for the field's response in a reduced basis, 2×2×2 k-mesh for the exact exchange in that response): 28 min on 32 vCPUs (AMD EPYC)"}, {"method": "PBE0", "program": "our DFT code", "structure_from": "PBE0", "calculation": "the dielectric response", "qualified_as": {"refractive index": "of the electrons alone, at long wavelengths", "birefringence": "of the electrons alone, at long wavelengths; in size"}, "caution": "Some of these results are doubtful; see the notes after them.", "values": {"static permittivity": 12.5, "electronic permittivity": 10.3, "refractive index": 3.21, "birefringence": 0.0191}, "details": {"static permittivity": "a mean over directions, with 12.7 along a and 12.1 along c of the calculated I-42d cell", "electronic permittivity": "a mean over directions, with 10.3 along a and 10.2 along c of the calculated I-42d cell", "refractive index": "a mean over directions, with 3.21 along a and 3.2 along c of the calculated I-42d cell"}, "vCPU_hours": 16, "longest_run": "Our DFT code, PBE0 DFPT permittivity and Born charges with their ground state (8 atoms, 6×6×6 k-mesh): 15 min on 32 vCPUs (AMD EPYC)"}, {"method": "r²SCAN with independent particles and HSE06's gap", "program": "our DFT code", "structure_from": "r²SCAN", "calculation": "an absorption spectrum", "qualified_as": {"electronic permittivity": "a mean over directions", "refractive index": "at long wavelengths; a mean over directions", "birefringence": "at long wavelengths; in size"}, "values": {"electronic permittivity": 10.7, "refractive index": 3.27, "birefringence": 0.0207}, "vCPU_hours": 0.25, "longest_run": "Our DFT code, r²SCAN single point with independent-particle optics (8 atoms, 5×5×5 k-mesh, 36 empty bands): 92 s on 4 vCPUs (AMD EPYC)"}, {"method": "r²SCAN0", "program": "our DFT code", "structure_from": "r²SCAN0", "calculation": "the dielectric response", "qualified_as": {"refractive index": "of the electrons alone, at long wavelengths", "birefringence": "of the electrons alone, at long wavelengths; in size"}, "caution": "Some of these results are doubtful; see the notes after them.", "values": {"static permittivity": 11.9, "electronic permittivity": 9.63, "refractive index": 3.1, "birefringence": 0.0247}, "details": {"static permittivity": "a mean over directions, with 12.1 along a and 11.5 along c of the calculated I-42d cell", "electronic permittivity": "a mean over directions, with 9.69 along a and 9.53 along c of the calculated I-42d cell", "refractive index": "a mean over directions, with 3.11 along a and 3.09 along c of the calculated I-42d cell"}, "vCPU_hours": 19, "longest_run": "Our DFT code, r²SCAN DFPT permittivity and Born charges with their ground state (8 atoms, 432 k-points, 1,536-point non-uniform k-mesh for the field's response in a reduced basis): 17 min on 16 vCPUs (Intel Xeon)"}, {"method": "r²SCANh", "program": "our DFT code", "structure_from": "r²SCANh", "calculation": "the dielectric response", "qualified_as": {"refractive index": "of the electrons alone, at long wavelengths", "birefringence": "of the electrons alone, at long wavelengths; in size"}, "caution": "Some of these results are doubtful; see the notes after them.", "values": {"static permittivity": 12.9, "electronic permittivity": 10.5, "refractive index": 3.24, "birefringence": 0.0199}, "details": {"static permittivity": "a mean over directions, with 13.1 along a and 12.5 along c of the calculated I-42d cell", "electronic permittivity": "a mean over directions, with 10.6 along a and 10.4 along c of the calculated I-42d cell", "refractive index": "a mean over directions, with 3.25 along a and 3.23 along c of the calculated I-42d cell"}, "vCPU_hours": 14, "longest_run": "Our DFT code, r²SCANh DFPT Γ-point phonons with their ground state (8 atoms, 32 k-points): 15 min on 16 vCPUs (Intel Xeon)"}], "GW and the Bethe–Salpeter equation": [{"method": "r²SCAN with independent particles and G₀W₀'s gap", "program": "our DFT code", "structure_from": "r²SCAN", "calculation": "an absorption spectrum", "qualified_as": {"electronic permittivity": "a mean over directions", "refractive index": "at long wavelengths; a mean over directions", "birefringence": "at long wavelengths; in size"}, "notes": ["A shift to G₀W₀'s gap, with no excitons to draw the absorption back down, tends to make the index and its dispersion too low, most where the gap is wide."], "values": {"electronic permittivity": 10.6, "refractive index": 3.25, "birefringence": 0.0213}, "vCPU_hours": 1.8, "longest_run": "Our DFT code, G₀W₀@r²SCAN quasiparticle energies with their ground state (8 atoms, 4 k-points, 1,877 bands, 260 eV screening cutoff): 19 min on 4 vCPUs (AMD EPYC)"}]}, "without_a_value": [{"methods": ["the dielectric response, on BLYP in our DFT code"], "why": "Our set-up doesn't run it: A permittivity needs an insulator, and this crystal has no gap, or almost none. That goes by its ground state in BLYP, and not by the real crystal."}], "notes_on_the_results": {"notes_on_several_methods": [{"methods": ["LDA", "PBE", "PBEsol in our DFT code, on the structure from PBEsol", "revPBE", "RPBE", "revPBE+D3", "r²SCAN in our DFT code, on the structure from r²SCAN", "r²SCAN+D3"], "note": "The k-mesh may be coarse for the vibrations. It wasn't refined further, since a small error in their forces would change the static permittivity by under 4%."}, {"methods": ["B3LYP", "PBE0", "r²SCAN0", "r²SCANh"], "note": "The field's k-mesh was a little too coarse. So the response is corrected by two thirds of the change that r²SCAN shows from that mesh to a converged one, since HSE06's electronic permittivity changed by about that share in our tests."}]}}